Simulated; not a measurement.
{"formula": "BaCuO2", "space_group": "R-3m", "property": "magnetic ground state among collinear orders", "method": {"name": "r²SCAN", "program": "dft", "known_error": "On oxides and halides that come out as metals without a U in our tests, it told rightly whether a magnet has a net moment or is an antiferromagnet in 25 of 44, and gave moments to 32 of 38 that have no magnetic order. Its competing phases and elements may have used any of our builds. Put on one zero, their energies agreed within 0.13 meV per atom in nine of ten, but about one magnetic run in fifty ended in another state."}, "notes": ["The moments are spins alone, and a site's is that within a sphere whose radius is about 0.4 of its atom's shortest bond.", "Without a U, r²SCAN can turn an insulating oxide or halide with moments into a metal.", "r²SCAN can give a metal moments that are too large, or that the real one lacks, and can choose the wrong order."], "caution": "Some of these results are doubtful; see the notes after them.", "values": {"magnetic_order": "ferromagnetic", "kind_of_order_is_decided_in_this_method": false, "net_moment_μB_per_formula_unit": 1.0, "magnetisation_T": 0.13, "site_moments_μB": {"Cu": 0.45, "O": 0.24}, "spin_polarisation_at_fermi_level_percent": -100, "whole_band_gap_of_the_insulating_spin_eV": 3.38, "list_of_orders": [{"order": "parallel spins", "energy_meV_per_magnetic_atom": 0}, {"order": "spins opposed in none of the Cu–Cu pairs at 4.12 Å, all at 4.19 Å and all at 6.28 Å", "energy_meV_per_magnetic_atom": 0.5}, {"order": "spins opposed in all of the Cu–Cu pairs at 4.12 Å, half at 4.19 Å and half at 6.28 Å", "energy_meV_per_magnetic_atom": 0.5}, {"order": "spins opposed in none of the Cu–Cu pairs at 4.12 Å, all at 4.19 Å and none at 6.28 Å", "energy_meV_per_magnetic_atom": 1.4}]}, "structure": {"cell": {"a": 4.17, "c": 17.509}, "sites": [["Ba", "3a", 0, 0, 0], ["Cu", "3b", 0, 0, 0.5], ["O", "6c", 0, 0, 0.4018]], "relaxed_in": "r²SCAN", "starting_structure": "a calculated one from the Alexandria database"}, "ground_state": {"method": "r²SCAN", "program": "dft", "energy_above_hull_meV_per_atom": 182}, "notes_on_the_results": {"notes": ["By their coarse meshes of k-points, the list's energies can be several meV off.", "The polarisation is averaged over about 0.1 eV, and is negative since it favours the minority spin.", "The crystal lies 182 meV per atom above another structure of this formula, one from the Materials Project in space group Cmcm.", "The magnetic order is undecided, since the lowest states are too close to rank with confidence. One of them has opposed spins and no net moment, and the values are for another.", "This is the lowest state found from 20 collinear starts. The list's distances and energies, per Cu, are from rougher runs with fewer k-points, on one structure close to the final one. With the two compared states relaxed and with the full k-points, the best other state (spins opposed in all of the pairs at 4.12 Å, half at 4.19 Å and half at 6.28 Å) lies 0.5 meV per Cu higher. The list leaves out further states, from +1.9 up.", "Parallel spins gain 13.2 meV per Cu on leaving the crystal's symmetry, under which the electrons share a degenerate level's orbitals equally. That comes from filling some of those orbitals rather than others, together with the distortion, and mostly from the filling if the atoms hardly move.", "A distortion to a lower symmetry strains the crystal by up to 1.8% and shifts atoms by up to 0.03 Å, which is averaged out in the structure that is given.", "It is a half-metal, with its gap in the majority spin."]}}